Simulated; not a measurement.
{"formula": "La6WO12", "space_group": "R-3", "property": "Bader charges", "method": {"name": "r²SCAN, with Bader's analysis of the density", "program": "our DFT code", "known_error": "In our tests on over 100 crystals, our DFT code's and VASP's mean charges of an element differed by 0.01 e in the median, and by about 0.3 e at most, in perchlorates, where our DFT code's match a calculation with all the electrons."}, "notes": ["Sites are numbered by element in the order of the structure's list, and are given only where an element's atoms differ by 0.05 e or more.", "A Bader charge is not an oxidation state: in a salt it's usually smaller, and in an alloy it also counts how the atoms share the space.", "Our own script averages the atoms' charges, and gives any maximum of the density on a bond between two like atoms of a non-metal or metalloid to those atoms.", "The values leave out spin–orbit coupling.", "The remaining notes are on the crystal's structure and ground state.", "In a wide-gap oxide of Ti, V, Nb, Ta, Mo or W, the gap in r²SCAN is typically 0 to 15% below the measured edge of absorption, by our tests."], "structure": {"cell": {"a": 10.306, "c": 9.936}, "sites": [["La", "18f", 0.0477, 0.2561, 0.6487], ["W", "3a", 0, 0, 0], ["O", "18f", 0.0372, 0.2276, 0.4045], ["O", "18f", 0.0399, 0.175, 0.8937]], "relaxed_in": "r²SCAN", "starting_structure": "a calculated one from the Alexandria database"}, "values": {"mean_charges_e": {"La": 2.14, "W": 3.14, "O": -1.33}, "charges_of_unlike_sites_e": {"O1": -1.37, "O2": -1.29}, "mean_basin_volumes_Å3": {"La": 18.9, "W": 9.0, "O": 15.2}}, "ground_state": {"method": "r²SCAN", "program": "our DFT code", "energy_above_hull_meV_per_atom": 0, "magnetic_order": "none"}, "run_times": {"this_property": ["Our DFT code, r²SCAN single point with Bader charges (19 atoms, 162 k-points): 6 s on 16 vCPUs (AMD EPYC)."]}}